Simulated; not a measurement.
{"formula": "Sr3Al3Ge2SbO14", "space_group": "P321", "property": "surface energy and band edges", "of": {"face": "(1 0 -1 0)", "termination": "O, with Sr at 0.83 Å beneath it as cut"}, "method": {"name": "r²SCAN on a slab, with HSE06 for the band edges that are marked so", "program": "dft", "known_error": "In our tests on ten faces, ionisation energies were on average 0.4 eV off in HSE06 and 0.8 in r²SCAN, and up to 1.1 and 1.7 too low (MgO), and seven faces' affinities 0.3 and 0.4 eV off on average, and up to 0.9 and 1.2; the surface energy is untested."}, "notes": ["The band edges are the crystal's own, and leave out the face's states in the gap.", "The cut isn't flat, but goes round some atoms.", "The cut breaks 14.3 Sr–O (2.60 to 2.91 Å) and 4.8 Al–O (1.79 Å) bonds per nm², for the two new faces together.", "The slab is bare and stoichiometric. A learned potential (PET-OMat) chose its cut and starting positions, from which r²SCAN relaxed it, with its middle held. A reconstruction may have been missed.", "The values leave out spin–orbit coupling.", "The remaining notes are on the crystal's structure and ground state.", "The gap in r²SCAN is typically 20 to 30% too narrow, by our tests."], "caution": "Some of these results are doubtful; see the notes after them.", "values": {"surface_energy_J_per_m2": 1.13, "ionisation_energy_eV": 7.47, "electron_affinity_eV": 3.11, "ionisation_energy_hse06_eV": 8.32, "electron_affinity_hse06_eV": 2.85, "gap_at_face_eV": 3.16, "filled_surface_states_above_valence_top_eV": 1.2, "tensile_surface_stress_averaged_over_directions_N_per_m": -1.0, "outer_atoms_move_out_from_slab_middle_A": {"O": -0.1}}, "structure": {"cell": {"a": 8.311, "c": 5.051}, "sites": [["Sr", "3e", 0.4259, 0, 0], ["Al", "3f", 0.7512, 0, 0.5], ["Ge", "2d", "1/3", "2/3", 0.4771], ["Sb", "1a", 0, 0, 0], ["O", "2d", "1/3", "2/3", 0.8167], ["O", "6g", 0.0968, 0.2195, 0.7633], ["O", "6g", 0.1586, 0.6998, 0.334]], "relaxed_in": "r²SCAN", "starting_structure": "a calculated one from the Materials Cloud three-dimensional crystals database, as copied in the data set Massive Atomic Diversity", "slab": {"atoms": 69, "thickness_A": 21.6, "surface_cell": {"a": 5.05, "b": 8.31, "gamma": 90.0}}}, "ground_state": {"method": "r²SCAN", "program": "dft", "energy_above_hull_meV_per_atom": 0, "magnetic_order": "none"}, "notes_on_the_results": {"notes": ["Relaxing forms new Al–O bonds of 1.90 Å in place of severed ones.", "The surface stress isn't converged with thickness: a thinner slab gives -0.8 N/m."]}, "run_times": {"this_property": ["The learned potential PET-OMat, first guess at the structure, which DFT may not use (23 atoms): 11 s on 4 vCPUs (Intel Xeon).", "The learned potential PET-OMat, screening and relaxations of candidate slabs, 5 runs (at most 128 atoms): from 2.1 min (1 face) to 12 min (12 faces) on 16 vCPUs (AMD EPYC), summing to 22 min.", "r²SCAN relaxation in a fixed cell, 5 runs (cell with vacuum): from 44 s (46 atoms, 8 k-points, 7 steps) to 5.3 min (115 atoms, 20 k-points, 6 steps) on 16 vCPUs (AMD EPYC), summing to 12 min.", "r²SCAN single point, 19 runs: from 33 s (69 atoms, 12 k-points, cell with vacuum) to 8.8 min (138 atoms, 36 k-points, cell with vacuum) on 16 vCPUs, summing to 63 min.", "r²SCAN single point, 7 runs: from 16 s (23 atoms, 48 k-points) to 66 s (23 atoms, 108 k-points) on 4 vCPUs (AMD EPYC), summing to 4.1 min.", "r²SCAN single point with band energies, 2 runs (cell with vacuum): 84 s (69 atoms, 12 k-points, bands at 22 k-points) and 10 min (115 atoms, 42 k-points, bands at 17 k-points) on 16 vCPUs (AMD EPYC).", "r²SCAN single point with band energies (23 atoms, 36 k-points, bands at 1 k-point): 16 s on 4 vCPUs (AMD EPYC).", "HSE06 single point with band energies (23 atoms, 36 k-points, bands at 2 k-points): 2.6 min on 16 vCPUs (Intel Xeon).", "HSE06 single point, 2 runs (cell with vacuum): 10 min (46 atoms, 6 k-points) and 1.7 h (69 atoms, 9 k-points) on 16 vCPUs (AMD EPYC).", "Together these used 60 vCPU-hours.", "These runs were for 6 cuts of its faces together."]}}